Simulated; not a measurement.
{"formula": "YMnInTe3", "space_group": "Cmcm", "property": "electric field gradients and quadrupole couplings", "method": {"name": "r²SCAN+rVV10", "program": "dft", "known_error": "In our tests on 74 crystals, none a known magnet or with a U, 83 quadrupole couplings lay typically 10% from the measured ones, but small ones can be far off, and in four salts with nearly degenerate d orbitals Fe's Mössbauer splittings were mostly 1.6 to 3 times too large."}, "notes": ["The gradients are for atoms at rest. Vzz is the tensor's principal value of largest size. A coupling is the size of eQVzz/h, for the isotope's tabulated quadrupole moment Q (Stone, IAEA, INDC(NDS)-0833, 2021). A site's number counts its element's sites in the structure's order.", "Spin–orbit coupling is left out, which can move the gradients at and beside In and Te. In our tests it moved some heavy elements' by next to nothing, and Bi's in Bi₂Se₃ by over half.", "The gradients are those of the magnetic state, whose order, uneven filling of the orbitals or slight distortion can give a site a gradient or an asymmetry that the structure's symmetry forbids. Where it makes a site's atoms differ, the largest is given. An NQR line leaves out the hyperfine field of that order, which would split it.", "The remaining notes are on the crystal's structure and ground state.", "Without a U, the gap in r²SCAN+rVV10 of a compound with moments on an open d shell can be several times too narrow.", "r²SCAN+rVV10 can choose the wrong magnetic order, or give one to a crystal that really has none."], "values": {"sites": {"Y": {"Vzz_1e21_V_per_m2": 2.39, "asymmetry": 0.14}, "Mn": {"Vzz_1e21_V_per_m2": -1.85, "asymmetry": 0.35, "isotope": "55Mn", "quadrupole_coupling_size_MHz": 14.8, "highest_NQR_line_MHz": 4.33}, "In": {"Vzz_1e21_V_per_m2": -2.08, "asymmetry": 0.44, "Vzz_axis": "along a", "isotope": "115In", "quadrupole_coupling_size_MHz": 38.8, "highest_NQR_line_MHz": 6.37}, "Te1": {"Vzz_1e21_V_per_m2": -7.06, "asymmetry": 0.36}, "Te2": {"Vzz_1e21_V_per_m2": 6.38, "asymmetry": 0.27}}}, "structure": {"cell": {"a": 4.351, "b": 15.004, "c": 11.546}, "sites": [["Y", "4a", 0, 0, 0], ["Mn", "4c", 0, 0.4632, 0.25], ["In", "4c", 0, 0.7565, 0.25], ["Te", "4c", 0, 0.0748, 0.25], ["Te", "8f", 0, 0.3614, 0.0584]], "relaxed_in": "r²SCAN+rVV10", "starting_structure": "a calculated one from the Open Quantum Materials Database"}, "ground_state": {"method": "r²SCAN+rVV10", "program": "dft", "energy_above_hull_meV_per_atom": 31, "magnetic_order": "antiferromagnetic"}, "notes_on_the_results": {"notes": ["By Löwdin's projections, In's p orbital along the axis of Vzz holds 0.37 electrons, and the two across it 0.35 each on average. These counts move charge from anions to cations, so they compare only between sites with like neighbours, and to about 0.03 electron. In our tests an imbalance of under 0.2 electron followed the gradient poorly."]}, "run_times": {"this_property": ["r²SCAN+rVV10 single point with electric field gradients (24 atoms, 60 k-points, spin-polarised): 40 s on 16 vCPUs (AMD EPYC).", "r²SCAN+rVV10 single point (24 atoms, 60 k-points, spin-polarised): 70 s on 16 vCPUs (AMD EPYC).", "Together these used 29 vCPU-minutes."]}}